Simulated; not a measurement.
{"material": "amorphous Ga₀.₉Si₀.₁O₁.₅₅ on SiGe", "family": "amorphous insulators on silicon, germanium and other cubic channels", "design": {"channel": "SiGe", "host": "Ga", "guest": "Si", "share": 0.1, "nitrogen": 0}, "what": "one periodic stack of amorphous Ga₀.₉Si₀.₁O₁.₅₅ and SiGe(001), with two interfaces", "formula": "Ga50Ge44O103Si50", "method": "A stack is periodic, with two abrupt interfaces on SiGe(001), and has no native oxide, interlayer, hydrogen or fixed charge. The insulator has just enough extra anions to take the electrons of the faces' cut bonds. The channel is an unstrained, ordered cell of eight atoms, and not a random alloy. The insulator was melted and quenched between the faces by the learned potential PET-MAD, with every mass set to 25 u, under restraints that keep the channel whole, its back bonds free of anions, the anions apart and the film unpolarised. Then r²SCAN relaxed it for up to about eight steps at one k-point, with the channel's inner planes held, and lined up the two sides by the potentials at their atoms. The insulator's edges are medians over 6 cells of the glass alone, which PET-MAD quenched and r²SCAN relaxed. They are from PBE0 with 1/ε∞ of exact exchange, in one snapshot of PET-MAD's zero-point and 300 K vibrations. The channel's edges are HSE06's at r²SCAN's lattice, with the valence edge raised as spin–orbit coupling raises r²SCAN's. The code is our DFT code, but for the channel's lattice and spin–orbit shift and the glass's ε∞, which are VASP's.", "check_against_measurements": {"summary": "This method failed its check, against internal photoemission from one group on 12 channels and photoemission from seven groups on silicon. Between channels, a change in the insulator's conduction edge over the channel's valence edge was 0.68 eV off (root mean square), where 0.5 was allowed and predicting no change gives 0.70. A change of insulator was 0.69 eV off for electrons, against 0.64, and 0.87 for holes, against 0.92. Without silica, both were about twice as far off as predicting no change. Against internal photoemission, the conduction edges of insulators other than silica lay 0.5 eV too low on silicon, on average, and 0.5 eV too high on germanium. Barriers for holes were 0.7 eV too high on average, and Al₂O₃'s and HfO₂'s on silicon 0.9 to 2.3 eV too high. Nine of the alloy channels weren't compared, SiGe among them. The channel's gap, which the barrier for electrons subtracts, is unchecked, as are the density, the permittivity and the bonds.", "properties": {}}, "caveats": ["The potential feels no long-range field, and it sets where the ions near the interface end up, and so the interface's dipole. Melting eight pairs again in r²SCAN moved their mean barriers by up to 0.7 eV, and the standard errors leave that out.", "A stack has a gap if r²SCAN gives it over 0.3 eV at its one k-point. The others are averaged in, and the mean is unsound if they are the majority.", "By our own rule, a cell is partly crystallised if its cations' strongest Bragg peak is over half a perfect crystal's. Glassy ones have 0.15 to 0.4 of it, and some lie between.", "The hybrid's gaps of these glasses can miss those of real films by about 2 eV either way. Silica's is 9.9 eV against a measured 8.9 (Afanas'ev and Stesmans, 2000)."], "this_stack": {"electron_barrier_ev": -0.199, "hole_barrier_ev": 4.483, "r2scan_gap_at_one_k_point_ev": 0.434}, "mean_of_all_stacks": {"electron_barrier_ev": null, "hole_barrier_ev": null, "percent_with_a_gap": 30.0}, "partly_crystallised": false, "strongest_bragg_peak_of_the_cations": 0.188, "mean_atom_of_the_channel_faces": {"bonds_to_insulator_anions": 2.0, "bonds_to_insulator_cations": 0.062, "bonds_along_the_face": 0.0, "share_with_under_four_bonds": 0.0}, "largest_force_left_ev_angstrom": 0.15, "quench_ps": 14.4, "structure_from_learned_potential": {"lattice_angstrom": [[11.106, 0.0, 0.0], [0.0, 11.106, 0.0], [0.0, 0.0, 32.425]], "sites_fractional": [["Si", 0.993, 0.9512, 0.439], ["Ge", 0.2366, 0.2443, 0.4237], ["Si", 0.0166, 0.5096, 0.4291], ["Ge", 0.2304, 0.7191, 0.4253], ["Si", 0.5291, 0.0141, 0.4333], ["Ge", 0.734, 0.2326, 0.4233], ["Si", 0.5302, 0.4875, 0.4266], ["Ge", 0.7599, 0.7562, 0.4282], ["Si", 0.1156, 0.3767, 0.383], ["Ge", 0.3847, 0.1185, 0.3883], ["Si", 0.1207, 0.8688, 0.3865], ["Ge", 0.383, 0.6058, 0.3872], ["Si", 0.6254, 0.3661, 0.3785], ["Ge", 0.8976, 0.1117, 0.3927], ["Si", 0.6182, 0.8718, 0.3871], ["Ge", 0.88, 0.6184, 0.3862], ["Si", 0.9991, 0.2444, 0.3436], ["Ge", 0.2472, 0.9995, 0.3451], ["Si", 0.0006, 0.7477, 0.3429], ["Ge", 0.247, 0.4982, 0.3421], ["Si", 0.4965, 0.2433, 0.3412], ["Ge", 0.7512, 0.001, 0.3458], ["Si", 0.499, 0.7447, 0.3446], ["Ge", 0.7496, 0.5016, 0.3417], ["Si", 0.1223, 0.125, 0.2997], ["Ge", 0.3778, 0.375, 0.2997], ["Si", 0.1223, 0.625, 0.2997], ["Ge", 0.3778, 0.875, 0.2997], ["Si", 0.6223, 0.125, 0.2997], ["Ge", 0.8778, 0.375, 0.2997], ["Si", 0.6223, 0.625, 0.2997], ["Ge", 0.8778, 0.875, 0.2997], ["Si", 0.0027, 0.0, 0.2569], ["Ge", 0.2472, 0.25, 0.2569], ["Si", 0.0027, 0.5, 0.2569], ["Ge", 0.2472, 0.75, 0.2569], ["Si", 0.5027, 0.0, 0.2569], ["Ge", 0.7472, 0.25, 0.2569], ["Si", 0.5027, 0.5, 0.2569], ["Ge", 0.7472, 0.75, 0.2569], ["Si", 0.1223, 0.375, 0.2141], ["Ge", 0.3778, 0.125, 0.2141], ["Si", 0.1223, 0.875, 0.2141], ["Ge", 0.3778, 0.625, 0.2141], ["Si", 0.6223, 0.375, 0.2141], ["Ge", 0.8778, 0.125, 0.2141], ["Si", 0.6223, 0.875, 0.2141], ["Ge", 0.8778, 0.625, 0.2141], ["Si", 0.0027, 0.25, 0.1713], ["Ge", 0.2472, 0.0, 0.1713], ["Si", 0.0027, 0.75, 0.1713], ["Ge", 0.2472, 0.5, 0.1713], ["Si", 0.5027, 0.25, 0.1713], ["Ge", 0.7472, 0.0, 0.1713], ["Si", 0.5027, 0.75, 0.1713], ["Ge", 0.7472, 0.5, 0.1713], ["Si", 0.1223, 0.125, 0.1284], ["Ge", 0.3778, 0.375, 0.1284], ["Si", 0.1223, 0.625, 0.1284], ["Ge", 0.3778, 0.875, 0.1284], ["Si", 0.6223, 0.125, 0.1284], ["Ge", 0.8778, 0.375, 0.1284], ["Si", 0.6223, 0.625, 0.1284], ["Ge", 0.8778, 0.875, 0.1284], ["Si", 0.0022, 0.0039, 0.0821], ["Ge", 0.2428, 0.2532, 0.0842], ["Si", 0.9998, 0.506, 0.0847], ["Ge", 0.2489, 0.7508, 0.0841], ["Si", 0.5014, 0.0033, 0.0886], ["Ge", 0.7476, 0.2516, 0.0844], ["Si", 0.4999, 0.5033, 0.0838], ["Ge", 0.7464, 0.754, 0.084], ["Si", 0.1112, 0.376, 0.0408], ["Ge", 0.3919, 0.1369, 0.047], ["Si", 0.137, 0.8869, 0.0401], ["Ge", 0.3801, 0.6286, 0.0381], ["Si", 0.6244, 0.3824, 0.0418], ["Ge", 0.8761, 0.1331, 0.0379], ["Si", 0.6163, 0.8855, 0.0448], ["Ge", 0.8879, 0.6433, 0.0403], ["Si", 0.9678, 0.2864, 0.9942], ["Ge", 0.2931, 0.0074, 0.9984], ["Si", 0.042, 0.7431, 0.9977], ["Ge", 0.2249, 0.5105, 0.9954], ["Si", 0.518, 0.2435, 0.0004], ["Ge", 0.7189, 0.024, 0.9981], ["Si", 0.4856, 0.7839, 0.9996], ["Ge", 0.7639, 0.5041, 0.9997], ["O", 0.2216, 0.2395, 0.7966], ["Ga", 0.3216, 0.308, 0.9298], ["O", 0.3778, 0.0895, 0.8539], ["Ga", 0.2344, 0.3862, 0.6414], ["Ga", 0.7189, 0.1711, 0.8803], ["O", 0.0388, 0.9478, 0.4863], ["O", 0.9345, 0.4814, 0.8933], ["O", 0.4604, 0.6637, 0.769], ["Ga", 0.2286, 0.2929, 0.7387], ["O", 0.6266, 0.5364, 0.7329], ["Ga", 0.4095, 0.8113, 0.7935], ["O", 0.9389, 0.1634, 0.775], ["Ga", 0.3662, 0.4339, 0.5043], ["Ga", 0.8456, 0.3943, 0.5062], ["Ga", 0.1, 0.5298, 0.9043], ["O", 0.7243, 0.5565, 0.9485], ["O", 0.6924, 0.9742, 0.5342], ["O", 0.6329, 0.0325, 0.8935], ["O", 0.1152, 0.6239, 0.9802], ["O", 0.1146, 0.6121, 0.4415], ["Ga", 0.083, 0.866, 0.9102], ["Ga", 0.6842, 0.8502, 0.6731], ["O", 0.4898, 0.0698, 0.5877], ["Si", 0.4085, 0.5936, 0.6451], ["O", 0.6391, 0.7729, 0.72], ["O", 0.6348, 0.1517, 0.8251], ["O", 0.7295, 0.7146, 0.8002], ["Ga", 0.9226, 0.4535, 0.6087], ["Ga", 0.8613, 0.0409, 0.7378], ["O", 0.43, 0.3379, 0.8849], ["Si", 0.6197, 0.1995, 0.7782], ["Ga", 0.1347, 0.6595, 0.8234], ["O", 0.8811, 0.0837, 0.5893], ["O", 0.4986, 0.0577, 0.6816], ["O", 0.073, 0.3798, 0.7494], ["O", 0.1832, 0.6002, 0.7699], ["O", 0.276, 0.9743, 0.6371], ["Ga", 0.7754, 0.4787, 0.7588], ["Ga", 0.1134, 0.4338, 0.5474], ["Ga", 0.9727, 0.4135, 0.8402], ["Ga", 0.5301, 0.0306, 0.8503], ["O", 0.8741, 0.2292, 0.5267], ["O", 0.9472, 0.4509, 0.5509], ["Ga", 0.6083, 0.6668, 0.9145], ["O", 0.7528, 0.2117, 0.6523], ["Ga", 0.8732, 0.7371, 0.7709], ["O", 0.4522, 0.6451, 0.6907], ["O", 0.9126, 0.8178, 0.5536], ["Ga", 0.2191, 0.1737, 0.5022], ["O", 0.647, 0.7261, 0.5502], ["Si", 0.5482, 0.6628, 0.7268], ["O", 0.6275, 0.1203, 0.4398], ["Ga", 0.6526, 0.1197, 0.6872], ["O", 0.03, 0.2457, 0.9521], ["Ga", 0.2659, 0.0563, 0.8997], ["O", 0.4378, 0.5956, 0.5137], ["Ga", 0.0721, 0.158, 0.8106], ["O", 0.7807, 0.9304, 0.8306], ["Si", 0.6894, 0.8166, 0.8331], ["Ga", 0.2836, 0.674, 0.5176], ["O", 0.9984, 0.7444, 0.8102], ["O", 0.6923, 0.4708, 0.5243], ["O", 0.1669, 0.7389, 0.5499], ["O", 0.902, 0.8967, 0.7588], ["O", 0.4459, 0.3447, 0.545], ["Ga", 0.481, 0.4875, 0.8667], ["O", 0.6376, 0.5411, 0.8752], ["O", 0.492, 0.9668, 0.4785], ["O", 0.7318, 0.3169, 0.47], ["O", 0.1297, 0.2602, 0.542], ["O", 0.1459, 0.6875, 0.8894], ["O", 0.1538, 0.131, 0.4522], ["O", 0.0115, 0.8222, 0.9586], ["Ga", 0.7651, 0.1177, 0.5474], ["Ga", 0.7935, 0.9353, 0.9025], ["O", 0.3824, 0.8773, 0.9849], ["Ga", 0.5246, 0.3908, 0.7308], ["O", 0.9747, 0.2895, 0.6162], ["O", 0.0103, 0.2552, 0.8531], ["O", 0.8594, 0.0962, 0.8935], ["Ga", 0.9918, 0.2013, 0.5663], ["O", 0.3091, 0.0996, 0.9535], ["Ga", 0.9502, 0.2788, 0.734], ["O", 0.1489, 0.4695, 0.6022], ["O", 0.526, 0.5957, 0.6158], ["O", 0.765, 0.7651, 0.6312], ["O", 0.1218, 0.9857, 0.5686], ["O", 0.9384, 0.8607, 0.8823], ["O", 0.3857, 0.4524, 0.8212], ["Ga", 0.1392, 0.6335, 0.631], ["O", 0.5527, 0.8535, 0.6353], ["O", 0.1177, 0.4993, 0.8455], ["O", 0.9733, 0.6125, 0.6173], ["O", 0.0847, 0.0018, 0.8223], ["O", 0.4376, 0.6362, 0.8939], ["O", 0.3762, 0.4543, 0.6522], ["O", 0.2273, 0.2318, 0.89], ["Ga", 0.3921, 0.2095, 0.5746], ["O", 0.867, 0.3879, 0.983], ["O", 0.9572, 0.4411, 0.4673], ["O", 0.7621, 0.9888, 0.6845], ["O", 0.3846, 0.9083, 0.7517], ["Ga", 0.5966, 0.3369, 0.5099], ["O", 0.6108, 0.5929, 0.4464], ["O", 0.5977, 0.3245, 0.6856], ["O", 0.8692, 0.8747, 0.4385], ["O", 0.7099, 0.3162, 0.8991], ["O", 0.2198, 0.4534, 0.9398], ["Ga", 0.6153, 0.7218, 0.6043], ["O", 0.2984, 0.6747, 0.6275], ["Ga", 0.3248, 0.2684, 0.8429], ["O", 0.9387, 0.1458, 0.6994], ["O", 0.8203, 0.3722, 0.7131], ["O", 0.2618, 0.8825, 0.9035], ["Ga", 0.9152, 0.1467, 0.6431], ["O", 0.6122, 0.1444, 0.9815], ["O", 0.706, 0.1291, 0.744], ["Ga", 0.9179, 0.764, 0.608], ["Ga", 0.2154, 0.1439, 0.6625], ["Ga", 0.3112, 0.7374, 0.885], ["Ga", 0.7639, 0.8277, 0.5276], ["O", 0.546, 0.8725, 0.8246], ["Ga", 0.4445, 0.978, 0.6323], ["Ga", 0.9539, 0.9067, 0.8265], ["O", 0.4931, 0.3978, 0.4657], ["Si", 0.1378, 0.9513, 0.6167], ["Ga", 0.0075, 0.1675, 0.9032], ["O", 0.6898, 0.7845, 0.8829], ["O", 0.7399, 0.7309, 0.4827], ["Ga", 0.5201, 0.0448, 0.5275], ["O", 0.1017, 0.0347, 0.9092], ["O", 0.6175, 0.1866, 0.5334], ["O", 0.35, 0.114, 0.529], ["O", 0.5612, 0.7312, 0.9626], ["O", 0.2702, 0.133, 0.7172], ["O", 0.2792, 0.7731, 0.4727], ["Ga", 0.4075, 0.0549, 0.7329], ["O", 0.1642, 0.2966, 0.6824], ["O", 0.2773, 0.3123, 0.4733], ["O", 0.4835, 0.1739, 0.7625], ["O", 0.9024, 0.5977, 0.7415], ["O", 0.7764, 0.4469, 0.6363], ["Si", 0.7365, 0.3513, 0.6701], ["O", 0.0684, 0.8245, 0.6285], ["O", 0.8544, 0.4226, 0.8031], ["O", 0.0764, 0.0654, 0.6422], ["O", 0.6327, 0.3449, 0.7731], ["Ga", 0.0664, 0.5431, 0.7312], ["Ga", 0.7688, 0.4621, 0.9036], ["Ga", 0.3366, 0.5393, 0.7766], ["O", 0.2229, 0.5116, 0.5163], ["Ga", 0.0731, 0.8626, 0.5328], ["O", 0.2945, 0.7387, 0.8269], ["O", 0.2917, 0.2316, 0.6189], ["O", 0.4276, 0.3239, 0.9722], ["Ga", 0.6112, 0.615, 0.5055], ["O", 0.1298, 0.555, 0.6811], ["O", 0.361, 0.4098, 0.7391], ["O", 0.7691, 0.9338, 0.9582]]}, "structure_after_r2scan": {"lattice_angstrom": [[11.106, 0.0, 0.0], [0.0, 11.106, 0.0], [0.0, 0.0, 32.425]], "sites_fractional": [["Si", 0.99, 0.9537, 0.4371], ["Ge", 0.2378, 0.2455, 0.4241], ["Si", 0.02, 0.5118, 0.4293], ["Ge", 0.2313, 0.7224, 0.4247], ["Si", 0.5309, 0.0172, 0.4322], ["Ge", 0.7339, 0.2343, 0.4222], ["Si", 0.53, 0.4897, 0.4255], ["Ge", 0.7608, 0.7598, 0.427], ["Si", 0.1164, 0.3758, 0.3839], ["Ge", 0.3849, 0.1216, 0.3888], ["Si", 0.1206, 0.8685, 0.3865], ["Ge", 0.3819, 0.6077, 0.3876], ["Si", 0.6265, 0.367, 0.3782], ["Ge", 0.898, 0.1156, 0.3933], ["Si", 0.6176, 0.8721, 0.3872], ["Ge", 0.8805, 0.619, 0.3871], ["Si", 0.9992, 0.2454, 0.3434], ["Ge", 0.2473, 0.0001, 0.3448], ["Si", 0.0005, 0.7473, 0.3426], ["Ge", 0.2468, 0.4975, 0.3421], ["Si", 0.4971, 0.2444, 0.3408], ["Ge", 0.7511, 0.0016, 0.3458], ["Si", 0.4994, 0.7452, 0.3441], ["Ge", 0.7507, 0.5027, 0.3413], ["Si", 0.1223, 0.125, 0.2997], ["Ge", 0.3778, 0.375, 0.2997], ["Si", 0.1223, 0.625, 0.2997], ["Ge", 0.3778, 0.875, 0.2997], ["Si", 0.6223, 0.125, 0.2997], ["Ge", 0.8778, 0.375, 0.2997], ["Si", 0.6223, 0.625, 0.2997], ["Ge", 0.8778, 0.875, 0.2997], ["Si", 0.0027, 0.0, 0.2569], ["Ge", 0.2472, 0.25, 0.2569], ["Si", 0.0027, 0.5, 0.2569], ["Ge", 0.2472, 0.75, 0.2569], ["Si", 0.5027, 0.0, 0.2569], ["Ge", 0.7472, 0.25, 0.2569], ["Si", 0.5027, 0.5, 0.2569], ["Ge", 0.7472, 0.75, 0.2569], ["Si", 0.1223, 0.375, 0.2141], ["Ge", 0.3778, 0.125, 0.2141], ["Si", 0.1223, 0.875, 0.2141], ["Ge", 0.3778, 0.625, 0.2141], ["Si", 0.6223, 0.375, 0.2141], ["Ge", 0.8778, 0.125, 0.2141], ["Si", 0.6223, 0.875, 0.2141], ["Ge", 0.8778, 0.625, 0.2141], ["Si", 0.0027, 0.25, 0.1713], ["Ge", 0.2472, 0.0, 0.1713], ["Si", 0.0027, 0.75, 0.1713], ["Ge", 0.2472, 0.5, 0.1713], ["Si", 0.5027, 0.25, 0.1713], ["Ge", 0.7472, 0.0, 0.1713], ["Si", 0.5027, 0.75, 0.1713], ["Ge", 0.7472, 0.5, 0.1713], ["Si", 0.1223, 0.125, 0.1284], ["Ge", 0.3778, 0.375, 0.1284], ["Si", 0.1223, 0.625, 0.1284], ["Ge", 0.3778, 0.875, 0.1284], ["Si", 0.6223, 0.125, 0.1284], ["Ge", 0.8778, 0.375, 0.1284], ["Si", 0.6223, 0.625, 0.1284], ["Ge", 0.8778, 0.875, 0.1284], ["Si", 0.0017, 0.0024, 0.0825], ["Ge", 0.2426, 0.2525, 0.0852], ["Si", 0.9995, 0.5047, 0.0848], ["Ge", 0.2501, 0.7491, 0.0841], ["Si", 0.5007, 0.002, 0.0889], ["Ge", 0.7483, 0.2499, 0.0848], ["Si", 0.4992, 0.5023, 0.084], ["Ge", 0.746, 0.7532, 0.0849], ["Si", 0.1094, 0.3707, 0.0412], ["Ge", 0.3887, 0.1346, 0.0474], ["Si", 0.1338, 0.8821, 0.0402], ["Ge", 0.3795, 0.6255, 0.0371], ["Si", 0.6218, 0.378, 0.0427], ["Ge", 0.874, 0.1281, 0.0378], ["Si", 0.6137, 0.8807, 0.0455], ["Ge", 0.8846, 0.6403, 0.0407], ["Si", 0.9648, 0.2821, 0.9955], ["Ge", 0.2898, 0.0022, 0.0001], ["Si", 0.0375, 0.7361, 0.9991], ["Ge", 0.2207, 0.5051, 0.997], ["Si", 0.5171, 0.2386, 0.0015], ["Ge", 0.7142, 0.0189, 0.0001], ["Si", 0.4829, 0.7826, 1.0], ["Ge", 0.7621, 0.4974, 0.0026], ["O", 0.2172, 0.2284, 0.7975], ["Ga", 0.3143, 0.2904, 0.9322], ["O", 0.3714, 0.0765, 0.8553], ["Ga", 0.2428, 0.381, 0.6395], ["Ga", 0.7105, 0.1589, 0.8838], ["O", 0.0343, 0.9471, 0.485], ["O", 0.9279, 0.4691, 0.8949], ["O", 0.4569, 0.6569, 0.7695], ["Ga", 0.227, 0.2855, 0.7388], ["O", 0.6218, 0.5266, 0.7347], ["Ga", 0.4044, 0.8019, 0.7951], ["O", 0.9382, 0.1499, 0.7751], ["Ga", 0.3679, 0.4362, 0.5038], ["Ga", 0.8455, 0.4004, 0.5052], ["Ga", 0.0953, 0.5157, 0.9063], ["O", 0.7193, 0.5497, 0.9509], ["O", 0.6956, 0.9769, 0.5335], ["O", 0.6257, 0.0194, 0.8952], ["O", 0.1128, 0.6181, 0.9806], ["O", 0.1185, 0.6136, 0.4418], ["Ga", 0.0748, 0.8554, 0.9121], ["Ga", 0.6845, 0.8415, 0.6737], ["O", 0.4939, 0.0685, 0.5872], ["Si", 0.4096, 0.5945, 0.6457], ["O", 0.6434, 0.7607, 0.7205], ["O", 0.6268, 0.1418, 0.8268], ["O", 0.7246, 0.7022, 0.8017], ["Ga", 0.9174, 0.4555, 0.6101], ["Ga", 0.8604, 0.0298, 0.7377], ["O", 0.4197, 0.3249, 0.8858], ["Si", 0.6169, 0.1905, 0.7798], ["Ga", 0.1281, 0.6465, 0.8259], ["O", 0.8829, 0.0908, 0.5889], ["O", 0.4976, 0.0538, 0.6822], ["O", 0.0714, 0.3687, 0.7482], ["O", 0.1781, 0.5878, 0.7725], ["O", 0.2781, 0.9737, 0.6364], ["Ga", 0.7711, 0.4675, 0.7605], ["Ga", 0.1129, 0.4394, 0.5477], ["Ga", 0.9659, 0.4, 0.8424], ["Ga", 0.524, 0.0186, 0.8519], ["O", 0.8725, 0.2355, 0.5265], ["O", 0.946, 0.4505, 0.5528], ["Ga", 0.6044, 0.6554, 0.9166], ["O", 0.7518, 0.2054, 0.6536], ["Ga", 0.8678, 0.7275, 0.7722], ["O", 0.4521, 0.6434, 0.6916], ["O", 0.9131, 0.8183, 0.5533], ["Ga", 0.2199, 0.1775, 0.503], ["O", 0.6456, 0.7306, 0.5492], ["Si", 0.5475, 0.6549, 0.728], ["O", 0.6292, 0.123, 0.4408], ["Ga", 0.6524, 0.1134, 0.689], ["O", 0.023, 0.2397, 0.9526], ["Ga", 0.2574, 0.0439, 0.9014], ["O", 0.4385, 0.5989, 0.5127], ["Ga", 0.0684, 0.1463, 0.8119], ["O", 0.7754, 0.9191, 0.8302], ["Si", 0.6853, 0.8054, 0.8345], ["Ga", 0.2827, 0.6751, 0.5161], ["O", 0.9934, 0.7331, 0.8115], ["O", 0.6936, 0.4752, 0.5239], ["O", 0.1642, 0.7364, 0.5488], ["O", 0.8995, 0.8853, 0.7588], ["O", 0.4493, 0.3485, 0.5448], ["Ga", 0.4736, 0.4756, 0.8694], ["O", 0.6311, 0.5273, 0.8782], ["O", 0.4942, 0.9678, 0.4776], ["O", 0.7336, 0.3216, 0.4689], ["O", 0.1303, 0.2648, 0.5434], ["O", 0.1396, 0.6734, 0.8898], ["O", 0.1558, 0.1327, 0.4534], ["O", 0.0009, 0.8098, 0.9591], ["Ga", 0.7664, 0.1207, 0.5461], ["Ga", 0.7883, 0.9228, 0.9052], ["O", 0.3816, 0.8774, 0.9845], ["Ga", 0.5211, 0.3809, 0.7328], ["O", 0.9727, 0.2942, 0.6181], ["O", 0.0031, 0.2413, 0.8542], ["O", 0.8523, 0.0841, 0.8945], ["Ga", 0.9884, 0.214, 0.5665], ["O", 0.3026, 0.0959, 0.954], ["Ga", 0.9454, 0.2688, 0.7356], ["O", 0.1542, 0.4701, 0.6028], ["O", 0.5263, 0.5995, 0.6162], ["O", 0.7668, 0.7628, 0.6307], ["O", 0.1277, 0.9819, 0.5669], ["O", 0.9312, 0.8495, 0.8832], ["O", 0.3842, 0.4472, 0.8225], ["Ga", 0.1396, 0.6274, 0.6328], ["O", 0.5536, 0.852, 0.6359], ["O", 0.1109, 0.4851, 0.8471], ["O", 0.9733, 0.6124, 0.6181], ["O", 0.0792, 0.9902, 0.8239], ["O", 0.4307, 0.6244, 0.8962], ["O", 0.3796, 0.4546, 0.6528], ["O", 0.2186, 0.2186, 0.8909], ["Ga", 0.4002, 0.2108, 0.5735], ["O", 0.8645, 0.3839, 0.9834], ["O", 0.9642, 0.4497, 0.47], ["O", 0.759, 0.9807, 0.6868], ["O", 0.3853, 0.9028, 0.7539], ["Ga", 0.5991, 0.3402, 0.5084], ["O", 0.6109, 0.5947, 0.4457], ["O", 0.5955, 0.3168, 0.6875], ["O", 0.861, 0.8842, 0.438], ["O", 0.7033, 0.3042, 0.9025], ["O", 0.2145, 0.4413, 0.9413], ["Ga", 0.6166, 0.7237, 0.6031], ["O", 0.2971, 0.6747, 0.6294], ["Ga", 0.3173, 0.2528, 0.8448], ["O", 0.9383, 0.1378, 0.6994], ["O", 0.8169, 0.363, 0.7142], ["O", 0.2525, 0.8704, 0.9046], ["Ga", 0.9183, 0.1472, 0.643], ["O", 0.6103, 0.1389, 0.982], ["O", 0.7047, 0.1217, 0.7458], ["Ga", 0.9211, 0.765, 0.6073], ["Ga", 0.2206, 0.1414, 0.6616], ["Ga", 0.3045, 0.725, 0.8869], ["Ga", 0.7657, 0.83, 0.5261], ["O", 0.5413, 0.8605, 0.8264], ["Ga", 0.4472, 0.978, 0.6316], ["Ga", 0.948, 0.8955, 0.8278], ["O", 0.4938, 0.4001, 0.4651], ["Si", 0.1398, 0.9517, 0.6152], ["Ga", 0.9999, 0.1562, 0.9051], ["O", 0.6864, 0.7735, 0.8841], ["O", 0.7437, 0.7308, 0.4821], ["Ga", 0.5228, 0.0472, 0.5257], ["O", 0.0933, 0.0233, 0.9115], ["O", 0.6182, 0.19, 0.5329], ["O", 0.3537, 0.1174, 0.5285], ["O", 0.5571, 0.7332, 0.9618], ["O", 0.268, 0.1257, 0.7172], ["O", 0.2768, 0.7785, 0.4728], ["Ga", 0.4047, 0.0478, 0.7332], ["O", 0.1727, 0.2946, 0.6813], ["O", 0.2781, 0.3152, 0.474], ["O", 0.4815, 0.168, 0.7623], ["O", 0.8975, 0.5863, 0.7438], ["O", 0.7724, 0.4429, 0.6381], ["Si", 0.7332, 0.3446, 0.6712], ["O", 0.0678, 0.828, 0.6286], ["O", 0.856, 0.4031, 0.8021], ["O", 0.0803, 0.069, 0.6399], ["O", 0.6305, 0.3361, 0.775], ["Ga", 0.0621, 0.5347, 0.7331], ["Ga", 0.7631, 0.4498, 0.9078], ["Ga", 0.3336, 0.5319, 0.7784], ["O", 0.2247, 0.5132, 0.5172], ["Ga", 0.0747, 0.8619, 0.5307], ["O", 0.2902, 0.7282, 0.8283], ["O", 0.3011, 0.2294, 0.6184], ["O", 0.4273, 0.3158, 0.9718], ["Ga", 0.6123, 0.6189, 0.5039], ["O", 0.1248, 0.5586, 0.6838], ["O", 0.3585, 0.4019, 0.7408], ["O", 0.766, 0.9272, 0.9603]]}, "definitions": "The barrier for holes is the channel's valence edge less the insulator's, and that for electrons is the insulator's conduction edge less the channel's. By our own rule, the glass's valence edge passes over one filled level for every 20 anions, which in oxides usually puts it 0.2 to 0.7 eV under the highest, and with nitrogen can put it further. Its conduction edge passes over up to as many empty levels that are spread over fewer than ten atoms.", "notes_on_the_results": {"why_null": "Most of this design's stacks have no gap, so charge can cross their interfaces and pin the line-up. The mean barriers are left null, as are those of each stack with no gap."}, "run_times": ["r²SCAN and HSE06 on the channel's crystal in our DFT code (8 atoms): 40 s on 16 vCPUs (AMD EPYC).", "melt, quench and vibrations of the glass with PET-MAD, 6 runs (125 atoms): 2,671 to 3,158 s each on 4 vCPUs (AMD EPYC).", "r²SCAN relaxation of the glass in our DFT code, 6 runs (125 atoms): 157 to 601 s each on 16 vCPUs (AMD EPYC, Intel Xeon).", "levels of the glass in our DFT code, once with HSE06 and twice with dielectric-dependent PBE0, 6 runs (125 atoms): 372 to 672 s each on 16 vCPUs (AMD EPYC).", "melt and quench of the insulator on the channel with PET-MAD, 10 runs (247 atoms): 687 to 1,580 s each on 16 vCPUs (AMD EPYC, Intel Xeon).", "r²SCAN relaxation of the stack in our DFT code, 10 runs (247 atoms): 205 to 634 s each on 16 vCPUs (AMD EPYC, Intel Xeon)."]}